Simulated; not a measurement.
{"formula": "RbBrF6", "space_group": "R-3", "property": "effective masses", "method": {"name": "r²SCAN without spin–orbit coupling or phonons, as the bare bands' conductivity masses, averaged over each edge's carriers at 300 K", "program": "The DFT code and BoltzTraP2 26.3.1"}, "notes": ["A carrier's mass is the harmonic mean over directions.", "The distance to the next band is the least at one k-point, among the states within 0.1 eV of the edge.", "Coordinates of k are in the reciprocal axes of the conventional cell.", "The remaining notes are on the crystal's structure and ground state.", "The gap of a halide in r²SCAN is typically 25 to 35% too narrow, by our tests."], "caution": "Some of these results are doubtful; see the notes after them.", "structure": {"cell": {"a": 7.639, "c": 7.58}, "sites": [["Rb", "3a", 0, 0, 0], ["Br", "3b", 0, 0, 0.5], ["F", "18f", 0.0597, 0.2216, 0.6466]], "relaxed_in": "r²SCAN", "starting_structure": "a calculated one from the Alexandria database"}, "values": {"electron_mass_mₑ": 7.8, "electron_masses_by_direction_mₑ": {"in the ab plane": 9.0, "along c": 6.1}, "electron_density_of_states_mass_mₑ": 17, "effective_density_of_conduction_states_at_300_K_per_cm3": 1.8e+21, "conduction_bottom_at": "zone-boundary point k = (0.5, 0, 0.5)", "distance_to_the_next_conduction_band_eV": 0.0, "hole_mass_mₑ": 13, "hole_masses_by_direction_mₑ": {"in the ab plane": 18, "along c": 7.9}, "hole_density_of_states_mass_mₑ": 17, "effective_density_of_valence_states_at_300_K_per_cm3": 1.7e+21, "valence_top_at": "near k = (0.01, 0, 0.87)", "distance_to_the_next_valence_band_eV": 1.5}, "ground_state": {"method": "r²SCAN", "program": "dft", "energy_above_hull_meV_per_atom": 0, "magnetic_order": "none"}, "notes_on_the_results": {"on_the_method": {"known_error": "We have no test on bands as narrow as its electrons' and holes', whose masses depend strongly on the functional, and whose real carriers often hop as small polarons."}}, "run_times": {"this_property": ["r²SCAN single point with band energies, 2 runs (8 atoms, 81 k-points): 5 s (bands at 1 k-point) and 10 s (bands at 78 k-points) on 4 vCPUs (Intel Xeon).", "r²SCAN single point with band energies, 3 runs (8 atoms, 81 k-points): from 7 s (bands at 301 k-points) to 10 s (bands at 320 k-points) on 16 vCPUs (Intel Xeon), summing to 24 s.", "BoltzTraP2, band interpolation and Boltzmann transport (8 atoms, 4 bands, 339 irreducible k-points): 5 s on 4 vCPUs (AMD EPYC).", "Together these used 7.7 vCPU-minutes."]}}